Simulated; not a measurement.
{"formula": "K3PrSb2O6", "space_group": "P-3m1", "property": "refractive index and optical absorption", "method": {"name": "r²SCAN by independent particles, moved to HSE06's gap, without excitons, local fields, phonons or spin–orbit coupling", "program": "our DFT code", "known_error": "We have no test with 4f electrons held in the core, and in our tests on 54 other crystals with direct gaps over 1.2 eV, it missed the refractive index measured below the gap by 3% on average."}, "notes": ["If p, d or f levels of Sb form a band edge, spin–orbit coupling mixes them, which can shrink the spread between polarisations. The 4f electrons of Pr are held in the core, so every transition from or to them is missing, and the real crystal can absorb light below these onsets.", "The onsets share the error of HSE06's gap. In our tests on six semiconductors with 4f electrons in the core, HSE06's gap was narrower than the measured one, mostly an edge of absorption, by 0.35 eV on average and by up to 0.6.", "The remaining notes are on the crystal's structure and ground state.", "Pr is calculated as trivalent, with its 4f electrons held in the core, so their moment and levels are left out. Its PAW file is pslibrary's, regenerated with an added f projector that was set by agreement with VASP.", "Pr's filled 4f level can really lie above the anions' bands, and narrow the gap greatly.", "The gap in r²SCAN is usually too narrow, unless a real 4f level lies inside it.", "The ground state's values with spin–orbit coupling are our DFT code's without it, plus the changes that VASP finds in r²SCAN, since our DFT code can't add it with our PAW files that hold 4f electrons in the core."], "caution": "Some of these results are doubtful; see the notes after them.", "structure": {"cell": {"a": 6.194, "c": 7.164}, "sites": [["K", "1a", 0, 0, 0], ["K", "2d", "1/3", "2/3", 0.3586], ["Pr", "1b", 0, 0, 0.5], ["Sb", "2d", "1/3", "2/3", 0.8325], ["O", "6i", 0.1768, 0.8232, 0.699]], "relaxed_in": "r²SCAN", "starting_structure": "a calculated one from the Alexandria database"}, "values": {"refractive_index_at_long_wavelengths": 1.85, "electronic_permittivity": 3.43, "refractive_index_at_589_nm": 1.91, "refractive_index_at_589_nm_by_polarisation": {"across c": 1.94, "along c": 1.85}, "birefringence_at_long_wavelengths": 0.071, "birefringence_at_589_nm": 0.09, "abbe_number": 21, "onset_of_direct_absorption_at_1_per_μm_eV": 4.37, "onset_above_band_gap_eV": 0.42, "onset_of_direct_absorption_at_10_per_μm_eV": 4.47, "direct_absorption_at_589_nm_per_μm": 0, "efficiency_of_an_ideal_solar_cell_0.5_μm_thick_by_direct_absorption_percent": 0.0}, "ground_state": {"method": "r²SCAN", "program": "our DFT code", "energy_above_hull_meV_per_atom": 0, "magnetic_order_without_4f_moments": "none"}, "notes_on_the_results": {"notes": ["Every transition is moved up by 0.67 eV, which makes the least direct gap 4.37 eV, as in HSE06. The band gap in HSE06 is 3.95 eV, and without phonons nothing is absorbed between the two.", "The transition across r²SCAN's least direct gap, at Γ, is allowed: its Kane energy 2|p|²/m is 3.54 eV, as a mean over polarisations (5.3 across c and 0.00 along c). That is summed over the 2 transitions within about 0.03 eV of the lowest.", "Some polarisation reaches 1 per μm at 4.37 eV, and at 4.54 eV all of them do, a spread of 0.17 eV. By axis, it is first reached at 4.37 eV across c and 4.54 eV along c.", "Up to 11 eV, the mean ε₂, smoothed by 0.1 eV, has peaks of 4.3 at 4.6 eV, 2.3 at 6.1 eV, 5.4 at 7.6 eV and 2.3 at 10.6 eV.", "Spin–orbit coupling, which is left out, narrows the least direct gap by an estimated 0.08 eV, and may move the onsets by as much."]}, "run_times": {"this_property": ["Our DFT code, HSE06 single point with band energies (12 atoms, 3×3×3 k-mesh, bands at 4 k-points): 60 s on 16 vCPUs (Intel Xeon).", "Our DFT code, r²SCAN single point with independent-particle optics (12 atoms, 100 k-points, 104 bands, k·p interpolation between the k-points): 33 s on 4 vCPUs (Intel Xeon).", "Our DFT code, r²SCAN single point with independent-particle optics (12 atoms, 100 k-points, 1 k-point for the optics, 30 empty bands): 12 s on 4 vCPUs (Intel Xeon).", "Together these used 19 vCPU-minutes."]}}